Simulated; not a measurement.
{"formula": "CdSnAsP", "space_group": "I2_12_12_1", "property": "point defect", "of": {"defect": "C on P's site"}, "method": {"name": "HSE06 supercell at one k-point, with the atoms held where r²SCAN+rVV10 left them after a search in PBEsol, and corrected for its size", "program": "VASP 6.6.1, with our DFT code for the band gap and the permittivities, and pydefect 0.10.1 for the correction", "known_error": "Only two deep acceptors' levels were checked, which were 0.06 and 0.13 eV deeper than measured."}, "notes": ["Charges from +1 to −1 were calculated, in a supercell of 48 atoms whose images lie 11.2 Å apart. There, at one mean-value k-point, away from Γ, VASP relaxed eight defect structures with PBEsol, and then, with r²SCAN+rVV10, the best at each charge that the defect held. A relaxation stops, often at its first step in the second functional, once it is predicted to gain under 4 meV more in the first or 8 meV in the second, and that gain is counted. One that runs out of steps may have up to 50 meV left. The size correction (after Kumagai and Oba) uses a static permittivity of 13.5 to 14.3 by axis, from our DFT code's perturbation theory with r²SCAN. That functional gives this crystal a direct gap of only 0.42 eV, so the permittivity is a rough one, from a coarse k-mesh that avoids the points of high symmetry.", "Only the nearest neighbours are listed, so longer bonds may be left out.", "A shallow level's depth isn't the hybrid's own, since the model takes its mass and permittivity from the study in r²SCAN."], "caution": "Some of these results are doubtful; see the notes after them.", "values": {"host_band_gap_eV": 0.75, "stable_charges": [0, -1], "transition_levels": [{"charges": "0/-1", "above_valence_band_eV": 0.03, "below_conduction_band_eV": 0.72, "kind": "shallow acceptor"}]}, "structure": {"cell": {"a": 5.967, "b": 6.04, "c": 11.78}, "sites": [["Cd", "4c", 0, 0.25, 0.1157], ["Sn", "4c", 0, 0.25, 0.6237], ["As", "4a", 0.2479, 0, 0.25], ["P", "4b", 0.25, 0.5122, 0]], "relaxed_in": "r²SCAN+rVV10", "starting_structure": "a calculated one, made by putting other elements into a structure from the Materials Project or the Crystallography Open Database and relaxing it with the learned potential PET-OMat"}, "ground_state": {"method": "r²SCAN+rVV10", "program": "our DFT code", "energy_above_hull_meV_per_atom": 4, "magnetic_order": "none"}, "notes_on_the_results": {"notes": ["VASP then ran HSE06 on two of the defect's structures and on the perfect cell, with the atoms held. Those are the states that were stable in r²SCAN or might become so, and the hybrid hasn't tested any other charge. The valence-band top is the perfect cell's highest level, moved by r²SCAN's step from its k-point to the true top, and the gap of 0.7 eV is HSE06's by our DFT code. These values leave out spin–orbit coupling, which narrows the ground state's gap by 0.04 eV.", "As the Fermi level rises through the gap, the defect's charge goes from 0 to −1. (0/−1) is shallow: no deeper state of its hole was found, and a hydrogen-like model with a calculated band mass of 0.38 free-electron masses binds it by roughly 0.027 eV. No positive state was found to be stable in the gap.", "Counting from the valence-band top, the study from r²SCAN+rVV10's energies, in the same gap, has (0/−1) shallow, about 0.027 eV from the valence-band top by a hydrogen-like model.", "At a charge of −1, it has 2 Sn at 2.16 Å and 2 Cd at 2.26 Å, where P had 2 Sn at 2.53 Å and 2 Cd at 2.57 Å.", "In HSE06 some of the charge is in a band at a charge of 0, so that state is left out.", "These further numbers aren't settled. A state at a charge of 0 isn't counted, since some of the charge is in a band. If it is counted, then by HSE06's own states, at 0 and −1, (0/−1) lies 0.18 eV above the valence-band top. The energy of so spread a hole depends on the cell. At its one k-point, the perfect crystal's highest filled level lies 0.14 eV below the valence-band top, and the hole gains up to 0.10 eV by exchange with itself.", "Another form of this crystal is 2 meV per atom lower, so this one may be unstable to a distortion that this supercell can't hold.", "The remaining notes are on the crystal's structure and ground state.", "In r²SCAN+rVV10, a gap as narrow as this crystal's is often half the real one, or less."]}, "run_times": {"this_property": ["Our DFT code, r²SCAN single point, 2 runs (8 atoms): 11 s (48 k-points) and 15 s (200 k-points) on 4 vCPUs (AMD EPYC).", "Our DFT code, r²SCAN single point with band energies (8 atoms, 135 k-points, bands at 115 k-points): 12 s on 16 vCPUs (AMD EPYC).", "Our DFT code, r²SCAN single point with band energies, 2 runs (8 atoms, bands at 4 k-points): 9 s (5×5×5 k-mesh) and 16 s (135 k-points) on 4 vCPUs (AMD EPYC).", "Our DFT code, HSE06 single point (8 atoms, 75 k-points): 52 s on 16 vCPUs (AMD EPYC).", "Our DFT code, r²SCAN DFPT permittivity and Born charges with their ground state (8 atoms, 48 k-points): 4.8 min on 4 vCPUs (AMD EPYC).", "Our DFT code, r²SCAN DFPT Γ-point phonons with their ground state (8 atoms, 48 k-points): 12 min on 16 vCPUs (AMD EPYC).", "pydefect, finite-size charge corrections, 8 runs: 2 to 3 s each on 4 vCPUs (AMD EPYC), summing to 20 s.", "Its runs, timed or not, include those on the perfect crystal, and the semilocal search for the defect's structures."]}}